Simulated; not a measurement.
{"formula": "Cs3Ca2MgCl9", "space_group": "P-3m1", "property": "Bader charges", "method": {"name": "r²SCAN+rVV10, with Bader's analysis of the density", "program": "our DFT code", "known_error": "In our tests on over 100 crystals, our DFT code's and VASP's mean charges of an element differed by 0.01 e in the median, and by about 0.3 e at most, in perchlorates, where our DFT code's match a calculation with all the electrons."}, "notes": ["A Bader charge is not an oxidation state: in a salt it's usually smaller, and in an alloy it also counts how the atoms share the space.", "Our own script averages the atoms' charges, and gives any maximum of the density on a bond between two like atoms of a non-metal or metalloid to those atoms.", "The remaining notes are on the crystal's structure and ground state.", "The gap of a halide in r²SCAN+rVV10 is typically 25 to 35% too narrow, by our tests."], "structure": {"cell": {"a": 7.421, "c": 9.1}, "sites": [["Cs", "1a", 0, 0, 0], ["Cs", "2d", "1/3", "2/3", 0.3333], ["Ca", "2d", "1/3", "2/3", 0.8232], ["Mg", "1b", 0, 0, 0.5], ["Cl", "3e", 0.5, 0, 0], ["Cl", "6i", 0.1595, 0.8405, 0.658]], "relaxed_in": "r²SCAN+rVV10", "starting_structure": "a calculated one from the Alexandria database"}, "values": {"mean_charges_e": {"Cs": 0.88, "Ca": 1.59, "Mg": 1.75, "Cl": -0.84}, "mean_basin_volumes_Å3": {"Cs": 37.2, "Ca": 12.6, "Mg": 5.5, "Cl": 32.4}}, "ground_state": {"method": "r²SCAN+rVV10", "program": "our DFT code", "energy_above_hull_meV_per_atom": 1, "magnetic_order": "none"}, "run_times": {"this_property": ["Our DFT code, r²SCAN+rVV10 single point with Bader charges (15 atoms, 100 k-points): 33 s on 4 vCPUs (Intel Xeon)."]}}